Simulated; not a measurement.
{"formula": "Bi3ScO7", "space_group": "C222_1", "property": "Bader charges", "method": {"name": "r²SCAN, with Bader's analysis of the density", "program": "our DFT code", "known_error": "In our tests on over 100 crystals, our DFT code's and VASP's mean charges of an element differed by 0.01 e in the median, and by about 0.3 e at most, in perchlorates, where our DFT code's match a calculation with all the electrons."}, "notes": ["Sites are numbered by element in the order of the structure's list, and are given only where an element's atoms differ by 0.05 e or more.", "A Bader charge is not an oxidation state: in a salt it's usually smaller, and in an alloy it also counts how the atoms share the space.", "Our own script averages the atoms' charges, and gives any maximum of the density on a bond between two like atoms of a non-metal or metalloid to those atoms.", "Electrons between the atoms, as in an electride, count as an atom's unless the density has a maximum there.", "The values leave out spin–orbit coupling."], "caution": "The crystal's structure or ground state is in some doubt; see the notes after the results.", "values": {"mean_charges_e": {"Bi": 2.13, "Sc": 2.13, "O": -1.22}, "charges_of_unlike_sites_e": {"Bi1": 1.96, "Bi2": 2.22, "O1": -1.14, "O2": -1.25, "O3": -1.19, "O4": -1.22, "O5": -1.24}, "mean_basin_volumes_Å3": {"Bi": 16.5, "Sc": 8.6, "O": 14.0}}, "structure": {"cell": {"a": 7.759, "b": 10.566, "c": 7.603}, "sites": [["Bi", "4a", 0.0443, 0, 0], ["Bi", "8c", 0.231, 0.2663, 0.7655], ["Sc", "4a", 0.5089, 0, 0], ["O", "4b", 0, 0.148, 0.25], ["O", "4b", 0, 0.5857, 0.25], ["O", "4b", 0, 0.8496, 0.25], ["O", "8c", 0.1937, 0.3584, 0.0417], ["O", "8c", 0.2146, 0.386, 0.445]], "relaxed_in": "r²SCAN", "starting_structure": "a calculated one from the Alexandria database"}, "ground_state": {"method": "r²SCAN", "program": "our DFT code", "energy_above_hull_meV_per_atom": 91, "magnetic_order": "none"}, "notes_on_the_results": {"notes": ["The remaining notes are on the crystal's structure and ground state.", "The ground state's bands, in r²SCAN, touch or overlap only slightly, and that functional can close a real gap."]}, "run_times": {"this_property": ["Our DFT code, r²SCAN single point with Bader charges (22 atoms, 300 k-points): 22 s on 16 vCPUs (AMD EPYC)."]}}